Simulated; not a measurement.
{"formula": "K2NaCaCl5", "space_group": "Cmc2_1", "property": "spin–orbit splittings at the band edges", "method": {"name": "r²SCAN with spin–orbit coupling", "program": "dft", "known_error": "In our tests on 11 semiconductors with no atom heavier than tellurium, r²SCAN's split-off energies were typically 5% under the measured ones (in Carrier and Wei, arXiv:cond-mat/0403409), while its gaps are usually too narrow, and its spin splittings have had only one test against measurement (Sakano et al., arXiv:1205.3005)."}, "notes": ["The bands, and so the gap, were made self-consistent with spin–orbit coupling, with no atom moved.", "Coordinates of k are in the reciprocal axes of the conventional cell.", "The remaining notes are on the crystal's structure and ground state.", "The gap of a halide in r²SCAN+rVV10 is typically 25 to 35% too narrow, by our tests."], "caution": "The crystal's structure or ground state is in some doubt; see the notes after the results.", "values": {"r²SCAN_gap_without_the_coupling_eV": 5.73, "r²SCAN_gap_with_the_coupling_eV": 5.7, "valence_top_at": "near k = (0.06, 0.06, 0)", "conduction_bottom_at": "Γ", "valence_spin_splitting_meV": 24, "valence_spin_splitting_coefficient_α_eV_Å": 0.22, "conduction_spin_splitting_meV": 0, "conduction_spin_splitting_coefficient_α_eV_Å": "under 0.05"}, "structure": {"cell": {"a": 4.169, "b": 17.522, "c": 13.444}, "sites": [["K", "4a", 0, 0.0945, 0], ["K", "4a", 0, 0.1333, 0.3762], ["Na", "4a", 0, 0.4694, 0.2165], ["Ca", "4a", 0, 0.218, 0.6543], ["Cl", "4a", 0, 0.0682, 0.6113], ["Cl", "4a", 0, 0.2705, 0.017], ["Cl", "4a", 0, 0.3051, 0.2858], ["Cl", "4a", 0, 0.371, 0.6787], ["Cl", "4a", 0, 0.4948, 0.9018]], "relaxed_in": "r²SCAN+rVV10", "starting_structure": "a calculated one from the Alexandria database"}, "ground_state": {"method": "r²SCAN+rVV10", "program": "dft", "energy_above_hull_meV_per_atom": 36, "magnetic_order": "none"}, "notes_on_the_results": {"notes": ["Without the coupling, neither edge is a threefold level that lies clear of the other bands, so no split-off energy is given.", "Spins at the valence edge: the band's two branches lie 24 meV apart. The edge lies 0.086 Å⁻¹ from Γ, where time reversal makes them meet, and 12 meV higher than the band there. Near Γ they part by 2αk, with a linear coefficient α of 0.22 eV Å along [1 0 0] and next to nothing across it. The spins keep mostly to one axis, along [0 1 0]. Their component along it makes up 100% of their squared length, with each direction of k weighted by its splitting squared. Rashba's pattern makes up 50% of the spins' squared length, with the same weights.", "Spins at the conduction edge: the band's two branches lie within 1 meV of each other. Near Γ they have no splitting that is linear in k, or one with a coefficient under 0.05 eV Å.", "The remaining notes are on the crystal's structure and ground state.", "The crystal's relaxation moved far from the starting structure."]}, "run_times": {"this_property": ["r²SCAN single point, 2 runs (18 atoms): 22 s (20 k-points) and 49 s (96 k-points) on 4 vCPUs (Intel Xeon).", "r²SCAN single point with band energies (18 atoms, 20 k-points, bands at 55 k-points): 27 s on 16 vCPUs (Intel Xeon).", "r²SCAN single point with band energies (18 atoms, 20 k-points, bands at 19 k-points): 57 s on 4 vCPUs (Intel Xeon).", "r²SCAN+SOC single point with band energies (18 atoms, 20 k-points, with a search for the band edges over many further k-points): 3.6 min on 16 vCPUs (Intel Xeon).", "Together these used 73 vCPU-minutes."]}}